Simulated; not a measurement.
{"material": "amorphous SiO₂/largely crystalline HfO₂ with an oxide layer of 50% Ac and 50% Hg", "family": "dipole layers between amorphous silica and largely crystalline hafnia", "design": {"dopant": "Hg", "codopant": "Ac", "share": 50}, "added_cations_1e14_per_cm2": {"Ac": 3.63, "Hg": 3.63}, "method": "Learned potentials made this structure. NEP89 quenched the two films, and PET-MAD relaxed them, and then, with every mass set to 25 u, melted the middle of the stack at 5000 K, held it at 3200 K for 4.5 ps, cooled it to 1400 K in 9 ps and then to 100 K, and relaxed it. r²SCAN at 500 eV (PAW, Γ point, dipole correction) then relaxed it for up to 12 steps, towards 0.12 eV/Å. Atoms tagged 0 stayed where the potentials put them, and those tagged 2 moved as one body. The undoped stacks' and crystalline oxides' values were calculated beforehand in the DFT code, with the same PAW files. A threshold shift is the vacuum step of a blank, which is the same stack with a layer of HfO₂, less this stack's.", "check_against_measurements": "This method missed its check: for six elements, differences between mean shifts were 0.32 V off, where 0.25 was allowed and predicting no change gives 0.44. That supports a large change's direction, and not its size. The other quantities are unchecked. No measured shift was compared for Ac. No measured shift was compared for Hg.", "limits": "There is no silicon channel, gate metal or fixed charge, and the layer was put at the interface by hand. The potentials have no explicit long-range electrostatics. PET-MAD's energies favour large dipoles more than r²SCAN's do, so it probably exaggerates differences between layers. The slab's free faces can set its gap. The melt's height is fixed by an assumed volume for each oxide, which the added thickness mostly repeats.", "note": "This is one small glass. Its step scatters from glass to glass by 0.6 to 1.2 V, depending on the layer, so only the mean of many is a prediction. A state's shares are as the DFT code divides it among the atoms, and another division would give other shares.", "zero_of_the_shifts": "The blank only adds HfO₂ to HfO₂, which should shift nothing, yet its vacuum step lies 0.26 ± 0.05 V from that of the stack with no layer, for an unknown cause. So the zero of these shifts is unsure by about that much, and those from the blank were mostly more negative than the measured ones.", "r2SCAN": {"vacuum_step_hafnia_less_silica_eV": -0.983, "slab_gap_eV": 2.019, "highest_filled_state_shares": {"Si": 0.01, "O": 0.89, "Hf": 0.02, "Ac": 0.04, "Hg": 0.04}, "lowest_empty_state_shares": {"Si": 0.03, "O": 0.46, "Hf": 0.01, "Ac": 0.01, "Hg": 0.5}, "threshold_shift_V": 0.362, "largest_force_left_eV_per_angstrom": 3.376, "dopants": {"Ac": {"effective_coordination_number": 6.5, "oxygen_bond_angstrom": 2.557, "share_of_its_oxygens_on_Si": 0.67, "share_of_its_oxygens_on_Hf": 0.46}, "Hg": {"effective_coordination_number": 2.19, "oxygen_bond_angstrom": 2.008, "share_of_its_oxygens_on_Si": 0.89, "share_of_its_oxygens_on_Hf": 0.11}}, "Si_O_Si_bridges": 36, "oxygens_on_one_Si": 24, "O_O_bonds": 0}, "structure_from_the_learned_potentials": {"cell_angstrom": [10.5, 10.5, 30.0], "elements": "Si O O Si Si O O O O Si O O O Si O Si O Si O O O O Si O Si Si Si Si O O Si O O O Si Si Si Si O O O O Si O O O Si O O O O O O O O Si O O O O O O O O O Si O Si O Si O Si O O O Hf O O Hf O Hf Hf Hf O O Hf Hf O Hf O O O Hf O Hf O O O O O Hf Hf O O Hf O Hf O O O O O O Hf Hf O O Hf O O O O O Hf O Hf O O O Hf O Hf O O O Hf Hf O O Hf O O O O O Ac O Hg O Ac Hg O O O Hg O O O O Ac Hg Ac", "tags": "011110101110101011011100011100110011010010000101001111111101111000100001212211212121211222211211112122212211112111122122121122222212211212112121111111111111111111", "positions_angstrom": [[6.169, 8.598, 8.697], [1.582, 3.054, 14.39], [9.792, 3.284, 9.652], [6.848, 2.862, 17.338], [7.433, 8.159, 17.064], [3.147, 6.063, 6.938], [0.869, 7.337, 11.4], [7.966, 6.501, 6.195], [5.465, 8.051, 10.11], [8.106, 7.771, 12.598], [8.636, 7.099, 16.936], [3.481, 0.656, 8.358], [5.917, 7.768, 16.754], [1.668, 5.991, 7.628], [6.567, 8.273, 12.475], [1.436, 3.488, 6.329], [1.896, 7.186, 13.795], [1.734, 0.404, 18.288], [7.749, 8.847, 8.889], [0.362, 5.21, 12.877], [4.959, 1.311, 10.367], [2.289, 9.187, 10.29], [9.06, 3.06, 6.675], [9.16, 4.525, 7.319], [2.323, 1.757, 8.545], [2.969, 3.642, 14.915], [4.074, 4.956, 12.364], [1.382, 7.944, 9.959], [2.502, 4.258, 5.316], [5.231, 5.897, 5.538], [8.985, 8.017, 9.502], [2.659, 1.515, 11.764], [0.892, 1.212, 9.067], [1.892, 6.64, 9.108], [5.29, 7.641, 11.697], [8.925, 9.906, 14.827], [6.396, 6.218, 6.682], [3.002, 8.432, 13.788], [6.425, 4.864, 7.619], [9.197, 1.808, 7.708], [7.891, 9.37, 15.999], [5.918, 7.503, 7.538], [6.14, 3.351, 7.042], [2.119, 2.193, 6.993], [5.834, 2.175, 8.112], [2.936, 2.868, 9.57], [3.899, 4.96, 5.965], [2.208, 9.808, 13.494], [10.445, 3.09, 5.734], [4.702, 3.563, 6.293], [3.993, 8.194, 12.499], [2.84, 4.1, 16.518], [10.475, 8.679, 9.449], [8.29, 3.054, 16.703], [5.234, 6.018, 11.949], [3.75, 2.306, 10.887], [4.439, 3.538, 11.678], [4.339, 8.752, 18.966], [7.493, 2.953, 6.16], [2.699, 5.556, 11.74], [8.677, 7.714, 11.064], [9.343, 0.759, 10.357], [2.234, 1.51, 17.187], [9.209, 6.753, 8.526], [0.376, 6.528, 6.708], [5.028, 0.92, 8.776], [8.907, 8.918, 13.479], [9.854, 1.72, 9.19], [5.696, 10.062, 8.276], [9.309, 6.097, 7.078], [1.32, 4.409, 7.689], [1.475, 6.306, 12.489], [7.351, 10.132, 22.866], [5.504, 3.567, 20.977], [2.097, 2.397, 24.632], [5.601, 3.768, 23.157], [7.112, 3.237, 18.98], [8.15, 6.315, 13.244], [3.853, 6.352, 24.259], [7.453, 0.674, 19.143], [2.101, 3.767, 23.159], [4.105, 2.424, 17.199], [9.1, 9.018, 23.159], [3.748, 4.738, 13.947], [5.604, 5.206, 24.683], [7.517, 2.114, 20.627], [0.535, 7.309, 20.447], [7.35, 7.606, 22.675], [0.353, 6.353, 24.259], [0.348, 7.605, 22.675], [9.101, 7.648, 24.632], [2.451, 6.67, 16.885], [3.84, 7.465, 20.528], [5.603, 10.457, 24.682], [2.262, 5.173, 18.317], [5.998, 1.56, 16.924], [9.18, 6.416, 20.572], [9.106, 3.526, 20.942], [2.098, 7.647, 24.634], [0.064, 0.596, 18.205], [2.1, 9.017, 23.161], [7.353, 6.353, 24.259], [3.846, 7.605, 22.676], [10.415, 9.977, 15.393], [0.351, 1.104, 24.257], [0.351, 10.131, 22.869], [9.163, 10.051, 19.406], [7.069, 6.053, 18.976], [2.133, 8.608, 21.055], [2.279, 6.131, 20.324], [0.347, 2.355, 22.673], [0.706, 3.575, 18.779], [5.512, 6.286, 20.877], [0.446, 2.474, 20.443], [7.379, 7.344, 20.545], [9.101, 10.456, 24.683], [3.844, 2.355, 22.673], [5.698, 10.212, 19.472], [0.353, 4.882, 22.87], [2.102, 10.456, 24.683], [1.958, 1.032, 19.843], [5.598, 2.398, 24.628], [5.672, 4.021, 17.238], [5.527, 4.866, 19.331], [2.104, 5.205, 24.684], [3.851, 1.104, 24.257], [9.098, 2.398, 24.628], [3.851, 4.881, 22.869], [5.599, 7.648, 24.631], [9.101, 3.769, 23.157], [5.634, 1.052, 20.957], [7.352, 1.104, 24.256], [3.85, 10.131, 22.869], [0.001, 8.613, 19.019], [4.135, 6.224, 18.62], [5.6, 9.019, 23.158], [3.847, 2.21, 20.527], [7.346, 2.357, 22.672], [2.148, 3.313, 21.127], [3.957, 7.931, 17.151], [9.102, 5.207, 24.683], [8.84, 8.928, 21.041], [7.352, 4.884, 22.867], [5.745, 8.849, 21.018], [8.579, 0.937, 14.398], [0.497, 7.953, 16.688], [4.316, 1.066, 18.831], [9.201, 5.503, 14.75], [0.571, 6.25, 18.581], [9.099, 4.968, 18.397], [6.488, 0.916, 14.002], [3.692, 8.504, 15.225], [7.456, 8.732, 18.676], [10.35, 4.794, 16.199], [4.025, 0.641, 13.505], [4.023, 2.416, 15.161], [3.718, 3.606, 18.988], [2.239, 9.462, 17.698], [9.383, 1.081, 20.681], [0.78, 10.48, 11.602], [10.318, 4.163, 11.283], [0.063, 2.251, 16.003]]}, "structure_after_r2SCAN": {"cell_angstrom": [10.5, 10.5, 30.0], "elements": "Si O O Si Si O O O O Si O O O Si O Si O Si O O O O Si O Si Si Si Si O O Si O O O Si Si Si Si O O O O Si O O O Si O O O O O O O O Si O O O O O O O O O Si O Si O Si O Si O O O Hf O O Hf O Hf Hf Hf O O Hf Hf O Hf O O O Hf O Hf O O O O O Hf Hf O O Hf O Hf O O O O O O Hf Hf O O Hf O O O O O Hf O Hf O O O Hf O Hf O O O Hf Hf O O Hf O O O O O Ac O Hg O Ac Hg O O O Hg O O O O Ac Hg Ac", "tags": "011110101110101011011100011100110011010010000101001111111101111000100001212211212121211222211211112122212211112111122122121122222212211212112121111111111111111111", "positions_angstrom": [[6.169, 8.598, 8.697], [2.142, 3.018, 14.228], [9.786, 3.286, 9.646], [7.311, 2.869, 17.119], [7.84, 8.122, 16.943], [3.147, 6.063, 6.938], [1.045, 7.422, 11.437], [7.966, 6.501, 6.195], [5.52, 8.053, 10.09], [8.244, 7.739, 12.592], [9.087, 7.131, 16.757], [3.481, 0.656, 8.358], [6.352, 7.666, 16.599], [1.668, 5.991, 7.628], [6.698, 8.21, 12.48], [1.436, 3.488, 6.329], [2.172, 7.111, 13.782], [2.248, 0.312, 18.07], [7.749, 8.847, 8.889], [0.608, 5.194, 12.795], [4.967, 1.26, 10.374], [2.325, 9.25, 10.184], [9.06, 3.06, 6.675], [9.16, 4.525, 7.319], [2.323, 1.757, 8.545], [3.462, 3.709, 14.761], [4.307, 4.956, 12.219], [1.449, 7.976, 9.925], [2.502, 4.258, 5.316], [5.231, 5.897, 5.538], [9.002, 8.022, 9.484], [2.675, 1.471, 11.779], [0.892, 1.212, 9.067], [1.892, 6.64, 9.108], [5.47, 7.594, 11.636], [9.006, 10.007, 14.668], [6.396, 6.218, 6.682], [3.292, 8.349, 13.715], [6.425, 4.864, 7.619], [9.197, 1.808, 7.708], [8.205, 9.408, 15.969], [5.918, 7.503, 7.538], [6.14, 3.351, 7.042], [2.119, 2.193, 6.993], [5.834, 2.175, 8.112], [2.943, 2.847, 9.594], [3.899, 4.96, 5.965], [2.369, 9.677, 13.53], [10.445, 3.09, 5.734], [4.702, 3.563, 6.293], [4.139, 8.135, 12.364], [3.378, 3.994, 16.344], [10.507, 8.66, 9.44], [8.716, 3.065, 16.419], [5.486, 5.962, 11.774], [3.759, 2.245, 10.892], [4.524, 3.46, 11.66], [4.841, 8.725, 18.791], [7.493, 2.953, 6.16], [2.925, 5.58, 11.676], [8.762, 7.71, 11.046], [9.331, 0.734, 10.322], [2.813, 1.376, 16.924], [9.209, 6.753, 8.526], [0.376, 6.528, 6.708], [5.028, 0.92, 8.776], [9.079, 8.893, 13.431], [9.854, 1.72, 9.19], [5.696, 10.062, 8.276], [9.309, 6.097, 7.078], [1.32, 4.409, 7.689], [1.695, 6.319, 12.424], [7.907, 10.074, 22.663], [6.056, 3.494, 20.758], [2.653, 2.339, 24.429], [6.157, 3.71, 22.954], [7.597, 3.201, 18.74], [8.332, 6.3, 13.258], [4.409, 6.294, 24.056], [7.965, 0.658, 18.918], [2.657, 3.709, 22.956], [4.591, 2.376, 17.135], [9.656, 8.96, 22.956], [4.194, 4.815, 13.844], [6.16, 5.149, 24.48], [8.047, 2.071, 20.417], [1.028, 7.315, 20.25], [7.906, 7.548, 22.472], [0.909, 6.296, 24.056], [0.904, 7.548, 22.472], [9.657, 7.59, 24.43], [2.914, 6.6, 16.696], [4.349, 7.427, 20.349], [6.159, 10.399, 24.479], [2.731, 5.177, 18.188], [6.461, 1.559, 16.653], [9.692, 6.378, 20.373], [9.651, 3.463, 20.688], [2.654, 7.589, 24.432], [0.597, 0.536, 17.951], [2.656, 8.96, 22.958], [7.909, 6.295, 24.056], [4.402, 7.548, 22.473], [10.526, 10.37, 15.034], [0.907, 1.046, 24.054], [0.907, 10.073, 22.666], [9.665, 10.002, 19.201], [7.554, 6.034, 18.772], [2.669, 8.567, 20.836], [2.769, 6.092, 20.14], [0.903, 2.297, 22.47], [1.241, 3.499, 18.537], [6.023, 6.211, 20.698], [0.986, 2.411, 20.257], [7.896, 7.288, 20.374], [9.657, 10.398, 24.48], [4.4, 2.297, 22.47], [6.248, 10.128, 19.312], [0.909, 4.824, 22.667], [2.658, 10.398, 24.48], [2.495, 0.968, 19.592], [6.154, 2.34, 24.425], [6.105, 3.983, 17.0], [6.025, 4.86, 19.155], [2.66, 5.147, 24.481], [4.407, 1.046, 24.054], [9.654, 2.34, 24.426], [4.407, 4.824, 22.666], [6.155, 7.59, 24.428], [9.657, 3.711, 22.954], [6.183, 0.971, 20.784], [7.908, 1.047, 24.053], [4.406, 10.073, 22.666], [0.514, 8.604, 18.791], [4.615, 6.186, 18.454], [6.156, 8.961, 22.955], [4.405, 2.154, 20.374], [7.902, 2.3, 22.469], [2.7, 3.241, 20.91], [4.397, 7.877, 17.006], [9.658, 5.149, 24.48], [9.401, 8.876, 20.82], [7.908, 4.826, 22.664], [6.282, 8.771, 20.829], [8.271, 0.864, 14.099], [0.91, 7.94, 16.426], [4.894, 1.045, 18.653], [9.464, 5.466, 14.682], [1.067, 6.255, 18.397], [9.603, 4.937, 18.291], [6.496, 1.397, 14.282], [4.111, 8.488, 15.066], [7.876, 8.698, 18.54], [10.799, 4.86, 16.029], [3.427, 0.912, 13.965], [4.532, 2.32, 14.843], [4.234, 3.553, 18.812], [2.744, 9.375, 17.473], [9.934, 1.019, 20.449], [0.726, 10.414, 11.572], [10.454, 4.145, 11.236], [0.561, 2.349, 16.024]]}, "run_times": ["melt and quench of 2 cells with the learned potential PET-MAD, 64 runs (162 atoms): 2,187 to 12,971 s each on 4 vCPUs (AMD EPYC, Intel Xeon).", "r²SCAN relaxation, 117 runs (162 atoms): 395 to 4,771 s each on 16 vCPUs (AMD EPYC, Intel Xeon).", "HSE06 single point (162 atoms): 1,364 s on 16 vCPUs (AMD EPYC)."]}